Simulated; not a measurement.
{"formula": "ScCo3GeC", "space_group": "P6/mmm", "property": "orbital make-up of the electronic states", "method": {"name": "r²SCAN, with Löwdin's projections of the states", "program": "our DFT code", "known_error": "In our tests on 61 crystals, our DFT code and VASP agreed within 0.05 eV on a centre and 1 point on a share nine times in ten, but another choice of orbitals often changes a share by 10 to 60% of itself, and typically moves a centre by 0.1 eV, or by 0.3 for an early metal's d and 0.7 for a metal's p."}, "notes": ["Our DFT code projects the states on free atoms' orbitals, made orthogonal by Löwdin's method, and our own script averages over energy, so counts and shares are approximate.", "A shell's centre is the mean energy of the middle 80% of its filled states, over all its element's atoms, and its marks are the means around their 10% and 90% points. Its count includes its share of the bonds, so a formally empty shell has one too.", "Energies are from the Fermi level, and states are counted down to −12 eV, or −17 for Sc 3d, Ge 4s, Ge 4p and C 2p. A shell may have gaps between its marks, so its centre is a mean and needn't be a level. Weight in a distant band can pull a mark far out, and the centre too.", "Densities of states are of both spins, and are converged to about 5%, except beside narrow peaks and in dips. Those at the Fermi level are averaged over about 0.1 eV, so beside a steep edge they take in its tail.", "The rest of the states lies in shells that aren't named, such as most elements' outer s, or in no orbital, as between the atoms. Most metals' empty p shells aren't projected on, so their neighbours' counts and shares take in part of that weight.", "The d shell of Sc is wide enough to take in part of the neighbours' states, so its weight in the filled states and at the Fermi level can be too high.", "The remaining notes are on the crystal's structure and ground state.", "r²SCAN puts the magnetic metals Cr, Fe and Co too low in energy beside many of their compounds, so one that has been made can seem unstable, most of all where that element is among its competing phases."], "values": {"filled_shells": {"Sc 3d": {"electrons_per_atom": 1.9, "centre_eV": -2.61, "lower_mark_eV": -6.8, "upper_mark_eV": -0.7}, "Co 3d": {"electrons_per_atom": 7.9, "centre_eV": -2.31, "lower_mark_eV": -5.0, "upper_mark_eV": -0.9}, "Ge 4s": {"electrons_per_atom": 1.4, "centre_eV": -10.16, "lower_mark_eV": -12.0, "upper_mark_eV": -5.7}, "Ge 4p": {"electrons_per_atom": 3.1, "centre_eV": -4.62, "lower_mark_eV": -8.2, "upper_mark_eV": -1.9}, "C 2p": {"electrons_per_atom": 3.4, "centre_eV": -5.94, "lower_mark_eV": -7.4, "upper_mark_eV": -3.3}}, "states_at_the_fermi_level_per_eV_per_atom": 0.25, "mean_states_per_eV_per_atom_in_ranges_from_the_fermi_level": {"−1.5 to 0 eV": 0.94, "−0.3 to 0 eV": 0.22, "0 to 0.3 eV": 0.37, "0 to 1.5 eV": 0.69}, "shares_at_the_fermi_level_percent": {"Co 3d": 56, "Sc 3d": 20, "C 2p": 7, "Ge 4p": 5, "the rest": 12}, "states_at_the_fermi_level_per_eV_per_atom_of_its_element": {"Sc 3d": 0.3, "Co 3d": 0.28, "Ge 4s": 0.007, "Ge 4p": 0.073, "C 2p": 0.098}}, "structure": {"cell": {"a": 4.995, "c": 6.374}, "sites": [["Sc", "1a", 0, 0, 0], ["Sc", "1b", 0, 0, 0.5], ["Co", "6i", 0.5, 0, 0.3001], ["Ge", "2c", "1/3", "2/3", 0], ["C", "2d", "1/3", "2/3", 0.5]], "relaxed_in": "r²SCAN", "starting_structure": "a calculated one, made by putting other elements into a structure from the Materials Project or the Crystallography Open Database and relaxing it with the learned potential PET-OMat"}, "ground_state": {"method": "r²SCAN", "program": "our DFT code", "energy_above_hull_meV_per_atom": 51, "magnetic_order": "none"}, "notes_on_the_results": {"notes": ["Within 1.5 eV of the Fermi level the density of states, per eV and atom and averaged over about 0.1 eV, is highest (1.87) at −1.30 eV. It stays above half of that from −1.98 to −0.88 eV, which reaches beyond those 1.5 eV. Within 1.5 eV of the Fermi level it is lowest (0.21) at −0.20 eV."]}, "run_times": {"this_property": ["Our DFT code, r²SCAN single point with density of states (12 atoms, 384 k-points, 2,475-point k-mesh for the density of states): 17 s on 16 vCPUs (AMD EPYC)."]}}